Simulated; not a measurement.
{"formula": "Hf2FePtSb2", "space_group": "I-42d", "property": "large polarons", "method": {"name": "r²SCAN, by Fröhlich's model and Feynman's solution of it, from the band masses, the Born charges and the vibrations at Γ", "program": "dft", "known_error": "In our tests on six simple semiconductors and halides, the electrons' coupling lay within 20% of the value that follows from measurements in five (listed by Devreese, arXiv:cond-mat/0004497) and was half of it in CuCl (whose measured phonon we took from memory), and holes, edges of d or f bands and compounds of Pb, Bi or Po weren't tested."}, "notes": ["Spin–orbit coupling is left out. Where an edge is made of the levels of Hf or Pt or Sb, other than s levels, it can change that carrier's mass severalfold, and the other values change with the mass.", "Masses are in electron masses, at the polar phonons' energy from each band edge, and α is the Fröhlich coupling. The model leaves out short-range forces, which can trap a carrier whatever its α.", "Here k is in the reciprocal vectors of the cell that is given.", "The remaining notes are on the crystal's structure and ground state.", "The gap in r²SCAN is typically 20 to 30% too narrow, by our tests."], "caution": "Some of these results are doubtful; see the notes after them.", "structure": {"cell": {"a": 6.223, "c": 12.306}, "sites": [["Hf", "8d", 0.2409, 0.25, 0.125], ["Fe", "4a", 0, 0, 0], ["Pt", "4b", 0, 0, 0.5], ["Sb", "8d", 0.7705, 0.25, 0.125]], "relaxed_in": "r²SCAN", "starting_structure": "a calculated one from the Open Quantum Materials Database"}, "values": {"electron_frohlich_coupling": null, "electron_polaron_binding_meV": null, "electron_polaron_mass_m_e": null, "hole_frohlich_coupling": 0.504, "hole_polaron_binding_meV": 16, "hole_polaron_mass_m_e": 1.5, "mean_longitudinal_polar_phonon_meV": 32}, "ground_state": {"method": "r²SCAN", "program": "dft", "energy_above_hull_meV_per_atom": 0, "magnetic_order": "none"}, "notes_on_the_results": {"notes": ["ε∞ is 17.07 and ε₀ is 25.9, and 1/ε∞ − 1/ε₀, as a mean over directions, is 0.0199. The longitudinal polar modes that screen most lie between 17 and 36 meV.", "Electrons, at the zone-boundary point k = (0, 0, 1): the conductivity mass is 2.0, and α uses ⟨√m⟩² = 2.0, over 2 bands. Summed over the polar modes, α is 0.59, and with a mean phonon of 32 meV the length √(ħ/2mω) is 7.7 Å. The polaron is bound by 18.8 meV, and its mass is 2.2. By direction and band, the masses run from about 0.94 to 3.8 or more, so one mass stands for them only roughly. None of these numbers for the electrons counts as a value, since in r²SCAN another valley at Γ, or a flat stretch of the band, lies within 0.05 eV of their edge, and the model leaves that out.", "Holes, at the zone-boundary point k = (0.5, 0.5, 0): the conductivity mass is 1.4, and α uses ⟨√m⟩² = 1.5, over 2 bands. Summed over the polar modes, α is 0.50, and with a mean phonon of 32 meV the length √(ħ/2mω) is 9.1 Å. The polaron is bound by 16.2 meV, and its mass is 1.5. With the band's anisotropy, the coupling is taken to add to the polaron's mass as α = 0.55 would in a round band. By direction and band, the masses run from about 0.85 to 6.8 or more, so one mass stands for them only roughly. Another valley at Γ, 0.06 eV further from the gap, is left out.", "With so narrow a calculated gap, ε∞ and a light band's mass can be far off, and the polarons' values with them."]}, "run_times": {"this_property": ["r²SCAN DFPT Γ-point phonons, permittivity and Born charges with their ground state (12 atoms, 5×5×5 k-mesh, further k-points of its own for the field's response): 1.9 min on 16 vCPUs (Intel Xeon).", "r²SCAN single point with band energies, 4 runs (12 atoms, 36 k-points): from 12 s (bands at 3 k-points) to 42 s (bands at 42 k-points) on 4 vCPUs (Intel Xeon), summing to 1.8 min.", "Together these used 37 vCPU-minutes."]}}